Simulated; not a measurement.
{"formula": "Bi2MnS4", "space_group": "C2/m", "property": "dielectric response", "method": {"name": "r²SCAN finite displacements for the vibrations and the Born charges, by forces and Berry phases, and PBEsol+U (U = 3.9 eV on Mn) perturbation theory for the electronic permittivity, at 0 K, in its magnetic order and averaged over that order's domains", "program": "dft", "known_error": "In our tests on magnetic insulators, nearly all with a U, PBEsol's electronic permittivity on its own structures was typically 17% above the measured one (17 crystals, whose mean errors ran from 5 to 40%), and in CrN, where it stood in as it does here, both permittivities were about 35% above those of one measured film."}, "notes": ["The indices and the reflectance, at normal incidence, hold well below the gap and above the vibrations, and the polarisability is by Clausius and Mossotti's relation. A single permittivity is a mean over directions, and the single index and the reflectance follow from the mean electronic permittivity. The principal indices are listed lowest first, and the birefringence is their spread.", "Tensors have x along a and y in the plane of a and b, and a Born tensor is that of the atom at its site's listed position, with a row for each direction of the field. An element's sites are numbered in the structure's order.", "The listed frequencies are harmonic, at Γ and transverse, with each degenerate set given once. Stability away from Γ wasn't calculated.", "The values leave out spin–orbit coupling.", "The remaining notes are on the crystal's structure and ground state.", "Without spin–orbit coupling, the gap in r²SCAN of a compound of Pb, Bi or Po can be far wider than the real one, as it is in PbTe and Bi₂Te₃.", "With spin–orbit coupling a gap in r²SCAN is usually too narrow, so it needn't be nearer the real one than the gap without.", "r²SCAN can choose the wrong magnetic order, or give one to a crystal that really has none."], "caution": "Some of these results are doubtful; see the notes after them.", "structure": {"cell": {"a": 12.699, "b": 3.924, "c": 14.888, "beta": 115.04}, "sites": [["Bi", "4i", 0.2189, 0, 0.3694], ["Bi", "4i", 0.3507, 0, 0.1378], ["Mn", "2a", 0, 0, 0], ["Mn", "2c", 0, 0, 0.5], ["S", "4i", 0.0096, 0, 0.1699], ["S", "4i", 0.165, 0, 0.6754], ["S", "4i", 0.3436, 0, 0.9595], ["S", "4i", 0.3954, 0, 0.5493]], "relaxed_in": "r²SCAN", "starting_structure": "a calculated one from the Open Quantum Materials Database"}, "values": {"static_permittivity": null, "electronic_permittivity": 11.1, "ionic_permittivity": null, "refractive_index": 3.34, "principal_refractive_indices": [3.183, 3.245, 3.565], "birefringence": 0.382, "reflectance_below_the_gap": 0.29, "electronic_polarisability_Å3_per_formula_unit": 30.9, "static_permittivity_tensor": null, "electronic_permittivity_tensor": [[10.5, 0, 0.1], [0, 12.7, 0], [0.1, 0, 10.2]], "born_charges_e": [{"site": "Bi1", "mean": 4.76, "tensor": [[3.96, 0, 0.61], [0, 5.74, 0], [-0.22, 0, 4.58]]}, {"site": "Bi2", "mean": 4.62, "tensor": [[3.83, 0, -0.19], [0, 6.14, 0], [0.57, 0, 3.9]]}, {"site": "Mn1", "mean": 2.84, "tensor": [[3.75, 0, -0.82], [0, 2.92, 0], [-0.73, 0, 1.84]]}, {"site": "Mn2", "mean": 2.86, "tensor": [[3.87, 0, 0.65], [0, 3.0, 0], [0.61, 0, 1.72]]}, {"site": "S1", "mean": -3.03, "tensor": [[-2.86, 0, -0.63], [0, -3.66, 0], [-1.19, 0, -2.57]]}, {"site": "S2", "mean": -3.08, "tensor": [[-2.64, 0, 0.53], [0, -4.41, 0], [0.98, 0, -2.19]]}, {"site": "S3", "mean": -2.94, "tensor": [[-2.93, 0, -0.29], [0, -3.29, 0], [-0.3, 0, -2.58]]}, {"site": "S4", "mean": -3.18, "tensor": [[-3.16, 0, 0.05], [0, -3.48, 0], [0.22, 0, -2.91]]}], "infrared_active_frequencies_cm-1": [9, 34, 49, 79, 85, 90, 98, 114, 122, 129, 138, 173, 182, 212, 221, 226, 231, 249, 264, 288, 298], "permittivity_that_each_adds": null, "other_optical_frequencies_cm-1": [33, 47, 54, 74, 82, 90, 146, 150, 174, 181, 210, 218, 222, 245, 254, 259, 269, 285], "highest_polar_longitudinal_frequency_cm-1": 303}, "ground_state": {"method": "r²SCAN", "program": "dft", "energy_above_hull_meV_per_atom": 4, "magnetic_order": "antiferromagnetic"}, "notes_on_the_results": {"notes": ["Those differ slightly, which adds to the error of any difference between the runs, and can by itself fail a check.", "Perturbation theory here doesn't take r²SCAN with spin, so the electronic permittivity is PBEsol+U's, on the same structure. HSE06 gave no electronic permittivity. The response to a field didn't converge with the k-points of our usual mesh, and no finer one was run. So PBEsol stood in for HSE06, with a U of 3.9 eV on Mn. In our tests PBEsol+U's value was 8 to 34% above HSE06's in seven magnets, and 81% in one with a narrow gap, so it doesn't compare well with another crystal's in HSE06.", "The static permittivity is too unsure to count as a result. A polar vibration, at 9 cm⁻¹, is too near zero to tell whether the crystal would distort, since for such a vibration a real frequency under 20 cm⁻¹ can't be told from an imaginary one. As calculated, the static permittivity would be 180 along b, and from 29.4 to 37.1 in the plane of a and c, with a mean of 82.0. The polar vibrations' mean frequency, weighted by what each adds and taken over inverse squares, is only roughly 12 cm⁻¹.", "The lowest optical vibration's kinetic energy is 71% Bi and 20% S, and the highest one's 84% S.", "With so narrow a gap the electronic permittivity can be far off.", "The structure's symmetry forbids piezoelectricity.", "For comparison, the crystal was relaxed again and calculated wholly in PBEsol, with a U of 3.9 eV on Mn. Its volume there is 3.8% smaller. Its gap on the k-mesh is then 1.24 eV. That gives a mean electronic permittivity of 12.16 and a static one of 55.8, with the lowest vibration at 17 cm⁻¹. That relaxation, and any run in PBEsol with phonons or Berry phases, count in this record's times, but not in its values.", "A separate calculation in HSE06, on the structure that is given, and free to go on to a finer k-mesh, gave a mean electronic permittivity of 9.26.", "The remaining notes are on the crystal's structure and ground state.", "In its magnetic order, a distortion shifts atoms by up to 0.01 Å, which is averaged out in the structure that is given.", "The ground state's band edges weren't searched for again with spin–orbit coupling, so its gap with that may be too wide."]}, "run_times": {"this_property": ["r²SCAN finite-difference Γ-point phonons with their ground state (28 atoms, 24 k-points, spin-polarised): 19 min on 16 vCPUs (AMD EPYC).", "r²SCAN single point with Berry-phase polarisation, 43 runs (28 atoms, 60 k-points, spin-polarised): 28 to 93 s each on 16 vCPUs, summing to 54 min.", "HSE06 single point (28 atoms, 8 k-points, spin-polarised): 51 s on 16 vCPUs (AMD EPYC).", "HSE06 DFPT permittivity and Born charges with their ground state (28 atoms, 8 k-points, spin-polarised): 53 min on 32 vCPUs (AMD EPYC).", "PBEsol+U single point, 3 runs (28 atoms, spin-polarised): from 9 s (18 k-points) to 32 s (72 k-points) on 16 vCPUs (AMD EPYC), summing to 69 s.", "PBEsol+U single point with band energies, 7 runs (28 atoms, 72 k-points, spin-polarised): from 30 s (bands at 15 k-points) to 91 s (bands at 75 k-points) on 16 vCPUs (AMD EPYC), summing to 7.7 min.", "PBEsol+U DFPT permittivity and Born charges with their ground state (28 atoms, 8 k-points, spin-polarised): 3.4 min on 16 vCPUs (AMD EPYC).", "PBEsol+U DFPT permittivity and Born charges with their ground state (28 atoms, 40 k-points, further k-points of its own for the field's response, spin-polarised): 12 min on 16 vCPUs (AMD EPYC).", "PBEsol+U relaxation (28 atoms, 18 k-points, spin-polarised, 8 steps): 35 s on 16 vCPUs (AMD EPYC).", "PBEsol+U DFPT Γ-point phonons, permittivity and Born charges with their ground state (28 atoms, 40 k-points, further k-points of its own for the field's response, spin-polarised): 8.9 min on 16 vCPUs (AMD EPYC).", "PBEsol+U DFPT Γ-point phonons with their ground state (28 atoms, 160 k-points, spin-polarised): 28 min on 16 vCPUs (AMD EPYC).", "Together these used 65 vCPU-hours."]}}